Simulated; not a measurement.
{"subject": "Segregation of Mg to the coincidence interface of Cu(111) with C-terminated 3C-SiC(-1-1-1)", "series": ["Guests at the coincidence interface of Cu(111) with C-terminated 3C-SiC(-1-1-1), in which the guest changes", "Mg at the interfaces of Cu (fcc), in which the other material or the faces that meet changes"], "method": "Plane-wave PAW r²SCAN, at a cutoff of 450 eV, with no spin–orbit coupling, zero-point energy or entropy. The periodic cell has 163 sites and one guest for every 0.72 nm² of the interface, 9.1 Å from its images. Its size is fixed, and its second interface, whose atoms are held, is 14.4 Å away across the Cu. The learned potential PET-MAD proposed forms at the interface from 25 starts. r²SCAN relaxed 7 of those forms, mostly the likeliest to be lowest. The perfect crystal, in a cell of 108 sites, was searched likewise. The starts had the guest both on sites and in holes, and an atom that it replaces goes to the perfect crystal. A guest beside a vacancy wasn't tried, and a large one may lie lower there. Nor was it tried on the sites of the SiC or inside that, where it may lie lower. Relaxations ran to 0.015 eV/Å, looser than the program's default, on 6 k-points with a Gaussian smearing of 0.25 eV. Each energy is a single point on 34 k-points, at a smearing of 0.15 eV, with a search for lower electronic states, extrapolated to no smearing. In those the program solves a few k-points and interpolates to the rest, which isn't its default, and the search's trials take a coarser mesh. The other cells' meshes are about as dense. The other methods are such single points on r²SCAN's lowest structures, scaled to their own volume of Cu: PBEsol (390 eV, lengths × 0.9964) and RPBE (390 eV, lengths × 1.0269). Neighbours are an element's atoms up to 1.25 times as far as its nearest. A segregation energy is a form's energy less that of the guest's lowest form in the perfect crystal, so a negative one means that the interface binds it. Whether the guest would dissolve or precipitate isn't tested.", "known_errors": "In our tests on 6 cases at interfaces, twice the area moved the lowest segregation energy by 0.04 eV on average (8% of the mean size, and at most 0.11 eV), and the change in the work of separation by 0.07 eV on average (8% of the mean size, and at most 0.18 eV). Harder searches on other potentials found a form over 0.05 eV lower, in the bulk or at the interface, in none of 20 random cases, and on the faces in 4 of 20. None of those tests had a compound wire or SiO2. ", "lab_check": "Too few measurements could be compared to pass or fail our segregation energies at interfaces. Against the only one, a loosely measured enthalpy at Al's interface with Al₂O₃, r²SCAN bound the guest too weakly, by 57% of the measured size.", "clean_interface": {"method": "r²SCAN", "surface_cells_of_wire_and_partner": [13, 9], "angle_between_their_shortest_lattice_vectors_deg": 13.9, "wire_strain_percent": 0, "partner_principal_strains_percent": [-1.4, -1.4], "wire_thickness_A": 14.4, "partner_thickness_A": 10.3, "wire_atoms_in_a_full_layer": 13, "wire_atoms_added_at_the_interface": 0, "wires_outer_layers": [{"atoms": 13, "spacing_from_the_partners_first_layer_A": 1.86}], "pairs_across_the_interface": {"Cu-C": {"shortest_A": 1.98, "within_2.5_A": {"pairs_per_nm2": 26.4, "mean_A": 2.25}}, "Cu-Si": {"shortest_A": 2.51, "within_2.92_A": {"pairs_per_nm2": 16.7, "mean_A": 2.69}}}, "work_of_separation_J_m2": 3.07, "work_of_parting_one_layer_within_the_wire_J_m2": 3.39, "found_by": "learned potentials' searches over translations and the number of the wire's atoms, with the lowest forms relaxed in r²SCAN. The orientation and termination were chosen, and the interface was kept sharp."}, "in_the_perfect_crystal": [{"form": "in place of Cu", "r²SCAN": {"site_without_the_guest": {"neighbours": "12 Cu at a mean 2.53 Å", "Voronoi_volume_A3": 11.4}, "guest_to_neighbours_A": {"Cu": [2.58, 2.58, 2.58, 2.58, 2.58, 2.58, 2.58, 2.58, 2.58, 2.58, 2.58, 2.58]}, "guest_Voronoi_volume_A3": 12.2, "largest_move_of_the_host_A": 0.05, "guest_Bader_charge_e": 1.59}}], "at_the_interface": [{"form": "in place of Cu, 0.9 Å from the plane", "such_places_per_nm2": 4.17, "r²SCAN": {"site_without_the_guest": {"neighbours": "2 C at a mean 2.37 Å, 9 Cu at a mean 2.54 Å and 3 Si at a mean 3.01 Å", "Voronoi_volume_A3": 11.4}, "guest_off_that_site_A": 0.43, "guest_to_neighbours_A": {"C": [2.26, 2.29, 2.41], "Cu": [2.5, 2.52, 2.57, 2.63, 2.63, 2.74, 2.77, 2.77, 2.84], "Si": [2.72, 2.82, 2.85]}, "guest_Voronoi_volume_A3": 11.7, "largest_move_of_the_host_A": 0.33, "guest_Bader_charge_e": 1.65, "segregation_energy_eV": -1.05}}, {"form": "in place of Cu, 0.7 Å from the plane", "such_places_per_nm2": 4.17, "r²SCAN": {"site_without_the_guest": {"neighbours": "1 C at a mean 2.04 Å and 9 Cu at a mean 2.53 Å", "Voronoi_volume_A3": 11.3}, "guest_off_that_site_A": 0.71, "guest_to_neighbours_A": {"C": [2.18, 2.38, 2.56], "Cu": [2.47, 2.52, 2.54, 2.6, 2.68, 2.68, 2.76, 2.79, 2.81], "Si": [2.69, 2.83, 3.01]}, "guest_Voronoi_volume_A3": 11.8, "largest_move_of_the_host_A": 0.59, "guest_Bader_charge_e": 1.64, "segregation_energy_eV": -0.69}}, {"form": "in place of Cu, 0.9 Å from the plane", "such_places_per_nm2": 4.17, "r²SCAN": {"site_without_the_guest": {"neighbours": "2 C at a mean 2.39 Å, 9 Cu at a mean 2.53 Å and 1 Si at a mean 2.51 Å", "Voronoi_volume_A3": 11.3}, "guest_to_neighbours_A": {"C": [2.32, 2.37, 2.81], "Cu": [2.46, 2.54, 2.56, 2.59, 2.64, 2.64, 2.65, 2.65, 2.66], "Si": [2.5]}, "guest_Voronoi_volume_A3": 11.8, "largest_move_of_the_host_A": 0.17, "guest_Bader_charge_e": 1.63, "segregation_energy_eV": -0.65}}, {"form": "in place of Cu, 0.8 Å from the plane", "such_places_per_nm2": 4.17, "r²SCAN": {"site_without_the_guest": {"neighbours": "1 C at a mean 2.04 Å, 9 Cu at a mean 2.53 Å and 2 Si at a mean 2.98 Å", "Voronoi_volume_A3": 11.3}, "guest_off_that_site_A": 0.72, "guest_to_neighbours_A": {"C": [2.17, 2.42], "Cu": [2.45, 2.54, 2.55, 2.58, 2.63, 2.68, 2.68, 2.73, 2.76], "Si": [2.64, 3.03, 3.24]}, "guest_Voronoi_volume_A3": 11.9, "largest_move_of_the_host_A": 0.66, "guest_Bader_charge_e": 1.63, "segregation_energy_eV": -0.44}}, {"form": "in place of Cu, 3.0 Å from the plane", "such_places_per_nm2": 4.17, "r²SCAN": {"site_without_the_guest": {"neighbours": "12 Cu at a mean 2.54 Å", "Voronoi_volume_A3": 11.5}, "guest_to_neighbours_A": {"Cu": [2.55, 2.56, 2.57, 2.57, 2.58, 2.58, 2.61, 2.61, 2.61, 2.61, 2.61, 2.63]}, "guest_Voronoi_volume_A3": 12.3, "largest_move_of_the_host_A": 0.13, "guest_Bader_charge_e": 1.59, "segregation_energy_eV": -0.07}}, {"form": "in place of Cu, 3.0 Å from the plane (the roomiest site)", "such_places_per_nm2": 4.17, "r²SCAN": {"site_without_the_guest": {"neighbours": "12 Cu at a mean 2.53 Å", "Voronoi_volume_A3": 11.5}, "guest_to_neighbours_A": {"Cu": [2.53, 2.55, 2.57, 2.57, 2.57, 2.58, 2.59, 2.61, 2.61, 2.61, 2.62, 2.63]}, "guest_Voronoi_volume_A3": 12.2, "largest_move_of_the_host_A": 0.12, "guest_Bader_charge_e": 1.59, "segregation_energy_eV": -0.04}}, {"form": "in place of Cu, 1.0 Å from the plane (the tightest site)", "such_places_per_nm2": 1.39, "r²SCAN": {"site_without_the_guest": {"neighbours": "1 C at a mean 1.98 Å and 9 Cu at a mean 2.53 Å", "Voronoi_volume_A3": 11.2}, "guest_to_neighbours_A": {"C": [2.07], "Cu": [2.56, 2.56, 2.56, 2.61, 2.61, 2.61, 2.62, 2.62, 2.62]}, "guest_Voronoi_volume_A3": 12.2, "largest_move_of_the_host_A": 0.11, "guest_Bader_charge_e": 1.59, "segregation_energy_eV": 0.02}}], "lowest_form": {"segregation_energy_eV": {"r²SCAN": -1.05, "PBEsol": -0.97, "RPBE": -0.9}, "agreement": "The methods agree on the sign. In r²SCAN, PBEsol and RPBE the interface binds the guest. They span 0.15 eV, or 14% of the largest."}, "cohesion": {"method": "The cell is parted between its two materials by 13 Å of vacuum, with a dipole correction, and relaxed. The change in the work of separation is the guest's energy on the faces less that in its lowest form at the interface (Rice and Wang's measure), so a positive one strengthens it and a negative one embrittles it. This is ideal brittle parting, with no plasticity, and it matters only as far as the guest gathers there. r²SCAN relaxed 5 of the potential's forms on the faces. The two materials stay joined at the cell's second interface.", "lab_check": "This sort missed its lab check, of the sign of a guest's effect on adhesion. With the guest in the lowest form that counted on either face, r²SCAN (in some cases r²SCAN+rVV10) had the right sign in 12 of 13 cases where it lowers a measured adhesion, and in 6 of 11 where it raises one (3 of 11 before we found values on oxides' faces unsound, and stopped counting them). With the guest kept on the wire's face those were 9 of 13 and 9 of 11. Most of the measurements are loose, and a bare face can be far more reactive than a real one.", "doubts": ["Some of these results are doubtful; see the notes after them."], "with_the_guest_on_the_face_of_the_wire": {"form": "in place of Cu, 0.6 Å beyond the outermost plane of the face of Cu", "r²SCAN": {"site_without_the_guest": {"neighbours": "9 Cu at a mean 2.52 Å"}, "guest_off_that_site_A": 0.55, "guest_to_neighbours_A": {"Cu": [2.63, 2.63, 2.63, 2.63, 2.64, 2.64, 2.93, 2.94, 2.94]}, "largest_move_of_the_host_A": 0.07, "guest_Bader_charge_e": 1.48, "change_in_work_function_eV": -0.22, "segregation_energy_eV": -0.59}, "change_in_work_of_separation_eV_per_guest": {"r²SCAN": 0.46, "PBEsol": 0.35, "RPBE": 0.54}, "at_this_coverage": {"r²SCAN": {"J_m2": 0.1, "percent_of_the_clean_work": 3.3}}, "agreement": "The methods agree on the sign. In r²SCAN, PBEsol and RPBE it raises the work of this parting, which isn't the easiest. They span 0.19 eV, or 35% of the largest."}, "with_the_guest_on_the_face_of_the_other_material": {"form": "added, 1.5 Å beyond the outermost plane of the face of SiC", "r²SCAN": {"guest_to_neighbours_A": {"C": [2.18, 2.18, 2.18], "Si": [2.64, 2.64, 2.64]}, "largest_move_of_the_host_A": 0.19, "guest_Bader_charge_e": 1.59, "change_in_work_function_eV": -0.47, "segregation_energy_eV": -2.06}, "change_in_work_of_separation_eV_per_guest": {"r²SCAN": -1.01, "PBEsol": -1.54, "RPBE": -0.77}, "at_this_coverage": {"r²SCAN": {"J_m2": -0.22, "percent_of_the_clean_work": -7.3}}, "agreement": "The methods agree on the sign. In r²SCAN, PBEsol and RPBE it lowers the work of separation of the interface. They span 0.77 eV, or 50% of the largest."}, "notes_on_the_results": {"doubts": ["In r²SCAN, PBEsol and RPBE, on the faces, the cell without the guest is magnetic, and the guest can change its moments."]}}, "structure": {"about": "The lowest form at the interface, relaxed in r²SCAN, in Å, from the guest outwards. The interface is normal to z.", "cell": [[8.849, 2.189, 0.0], [-6.32, 6.568, 0.0], [0.0, 0.0, 24.694]], "atoms": "Mg 0.00 0.00 0.00; C -0.30 1.65 1.52; C -1.14 -1.26 1.54; C 1.79 -0.55 1.52; Cu -1.36 -2.07 -0.36; Cu 2.49 -0.07 -0.37; Cu -1.25 2.23 -0.31; Cu 1.31 -2.26 -0.32; Cu 1.23 2.31 -0.28; Si -1.59 0.44 2.16; Cu -2.72 0.06 -0.33; Cu -0.06 -1.40 -2.38; Cu 1.17 0.80 -2.38; Si 1.40 1.16 2.16; Cu -1.36 0.77 -2.37; Si 0.54 -1.78 2.16; C -3.26 0.92 1.52; Cu 2.46 -1.42 -2.41; Cu -0.09 2.98 -2.39; Cu -2.62 -1.40 -2.41; C 2.64 2.38 1.52; C 0.97 -3.47 1.51; Si -0.71 3.35 2.15; Si -2.41 -2.48 2.15; Si 3.49 -1.04 2.14; C -1.56 0.43 4.05; Cu -3.83 2.15 -0.31; C 1.39 1.15 4.05; Cu 3.82 -2.25 -0.37; C 0.55 -1.77 4.05; Cu 3.68 0.78 -2.41; Cu 1.19 -3.60 -2.40; Cu -1.34 -3.56 -2.40; Cu 2.41 3.00 -2.39; Cu -2.60 2.94 -2.40; Cu 1.15 -0.65 -4.45; Cu -3.91 0.77 -2.41; Si 0.13 -0.07 4.68; Cu -0.13 1.53 -4.45; Cu -1.38 -0.65 -4.46; Cu 4.94 0.05 -0.39; Si -3.67 2.62 2.16; Si -4.52 -0.30 2.14; C 4.75 0.19 1.59; C 3.92 -2.74 1.57; Cu -5.24 0.03 -0.35; Cu -0.12 -2.84 -4.47; Cu 2.39 1.54 -4.46; C -0.71 3.34 4.06; C -2.40 -2.49 4.06; Cu -2.66 1.52 -4.46; C 3.50 -1.04 4.05; Si -1.97 2.13 4.68; Si -2.82 -0.80 4.68; Si 0.98 2.86 4.68; Si -0.71 -2.99 4.68; Si 3.08 0.66 4.68; Si 2.24 -2.26 4.68; Cu 4.97 -1.40 -2.41; Cu 2.41 -2.85 -4.47; Cu 3.67 -0.65 -4.48; Cu -2.65 -2.84 -4.47; Cu 1.13 3.74 -4.46; Cu -1.39 3.72 -4.46; Cu -3.92 -0.66 -4.47; C -3.66 2.61 4.06; C -4.51 -0.30 4.05; Cu -0.15 0.10 -6.51; C 0.14 -0.07 6.57; Cu 6.34 -2.08 -0.37; Cu -6.34 2.32 -0.33; Cu 1.11 -2.09 -6.52; Si -4.92 1.39 4.69; Cu 2.37 0.11 -6.53; Cu 1.09 2.30 -6.51; Cu -1.42 -2.09 -6.52; Cu -5.19 1.53 -4.46; Cu -1.43 2.28 -6.51; Cu -2.69 0.09 -6.53; Si 5.19 -1.52 4.67; C -1.97 2.12 6.58; C -2.81 -0.80 6.57; Si -6.61 1.89 2.16; C 0.99 2.84 6.57; C -0.70 -3.00 6.58; C 3.09 0.66 6.57; C 2.24 -2.26 6.58; C 6.88 -1.99 1.57; Si -0.28 1.63 7.20; Si -1.13 -1.29 7.20; Si 1.82 -0.56 7.20; Cu 3.63 -2.09 -6.53; Si -3.22 0.90 7.20; Cu -3.95 2.28 -6.53; C -6.60 1.88 4.06; Si 2.68 2.36 7.20; Si 0.98 -3.48 7.21; Cu 4.90 0.10 -6.54; C -4.91 1.39 6.58; Cu -5.22 0.10 -6.53; C 5.20 -1.53 6.57; Si 4.78 0.17 7.19; Si 3.93 -2.74 7.20; Cu -0.19 -1.34 -8.57; Cu 1.07 0.86 -8.57; Cu -1.45 0.84 -8.58; Cu 2.34 -1.33 -8.58; Cu -0.21 3.04 -8.57; Cu -2.72 -1.35 -8.61; Cu 6.15 -2.09 -6.52; C -0.27 1.62 9.09; C -1.12 -1.31 9.10; C 1.82 -0.56 9.10; Cu 1.07 -3.53 -8.57; Cu 3.60 0.85 -8.61; Cu 2.33 3.04 -8.58; Cu -1.47 -3.53 -8.58; Cu -6.49 2.29 -6.52; Cu -2.73 3.03 -8.58; Cu -3.98 0.84 -8.59; C -3.20 0.90 9.10; C 2.69 2.35 9.10; C 0.99 -3.49 9.10; Si -1.52 0.40 9.77; Si 1.42 1.15 9.77; Si 0.56 -1.78 9.76; Cu 4.85 -1.34 -8.61; Si 6.88 -2.02 7.20; C 4.79 0.16 9.09; C 3.94 -2.75 9.10; Si -0.70 3.32 9.77; Si -2.38 -2.53 9.74; Si 3.51 -1.04 9.74; Cu 1.03 -0.57 -10.62; Si -4.46 -0.32 9.74; Si -3.64 2.60 9.76; Cu -0.23 1.60 -10.63; Cu -1.49 -0.60 -10.65; Cu -0.24 -2.79 -10.62; Cu 2.30 1.62 -10.65; Cu -2.75 1.59 -10.63; Cu 2.29 -2.76 -10.62; Cu 3.56 -0.57 -10.69; Cu 1.01 3.78 -10.63; Cu -2.78 -2.79 -10.68; Cu -4.01 -0.60 -10.69; C 6.89 -2.04 9.10; Si -6.59 1.86 9.76; Cu -0.30 0.16 11.96; Cu -5.28 1.60 -10.62; Cu 4.81 -2.78 -10.65; Cu 2.23 0.18 11.92; Cu 1.02 2.33 11.96; Cu -2.77 0.18 11.92; Cu -1.56 -2.08 11.97; Cu 0.94 -2.02 12.06; Cu -1.52 2.39 11.96; Cu 3.48 -1.98 11.97; Cu 4.79 0.16 11.79; Cu -4.03 2.39 12.06; Cu -5.27 0.17 11.97; Cu 6.05 -2.06 11.92; Cu -6.57 2.30 12.06"}, "run_times": ["relaxations with the learned potential PET-MAD, which propose the guest's sites, 3 runs (108 to 163 atoms): 113 to 448 s each on 16 vCPUs (AMD EPYC).", "r²SCAN relaxation, 15 runs (108 to 163 atoms): 95 to 590 s each on 8 vCPUs (AMD EPYC, AMD EPYC 9755, Intel Xeon).", "r²SCAN single point, with a search for lower electronic states, in the DFT code, 9 runs (108 to 163 atoms): 354 to 2,461 s each on 16 vCPUs (AMD EPYC, Intel Xeon).", "r²SCAN single point, with a search for lower electronic states, in the DFT code (108 atoms): 30 s on one H200.", "PBEsol stresses of the perfect crystal, for its lattice, in the DFT code (1 atoms): 4 s on 16 vCPUs (AMD EPYC).", "PBEsol single point, with a search for lower electronic states, in the DFT code, 2 runs (108 atoms): 428 to 551 s each on 8 vCPUs (AMD EPYC, Intel Xeon).", "RPBE stresses of the perfect crystal, for its lattice, in the DFT code (1 atoms): 5 s on 16 vCPUs (AMD EPYC).", "RPBE single point, with a search for lower electronic states, in the DFT code, 2 runs (108 atoms): 426 to 583 s each on 8 vCPUs (AMD EPYC, Intel Xeon).", "PBEsol single point, with a search for lower electronic states, in the DFT code, 2 runs (163 atoms): 325 to 407 s each on 16 vCPUs (AMD EPYC).", "RPBE single point, with a search for lower electronic states, in the DFT code, 2 runs (163 atoms): 305 to 426 s each on 16 vCPUs (AMD EPYC, Intel Xeon).", "r²SCAN relaxation, 7 runs (163 to 164 atoms): 334 to 1,240 s each on 16 vCPUs (AMD EPYC, Intel Xeon).", "r²SCAN single point, with a search for lower electronic states, in the DFT code (163 atoms): 907 s on 32 vCPUs (AMD EPYC).", "r²SCAN single point, with a search for lower electronic states, in the DFT code, 3 runs (163 to 164 atoms): 86 to 90 s each on one H100.", "PBEsol single point, with a search for lower electronic states, in the DFT code, 3 runs (163 to 164 atoms): 64 to 70 s each on one H100.", "PBEsol single point, with a search for lower electronic states, in the DFT code (163 atoms): 61 s on one H200.", "RPBE single point, with a search for lower electronic states, in the DFT code, 3 runs (163 to 164 atoms): 71 to 89 s each on one H100.", "RPBE single point, with a search for lower electronic states, in the DFT code (163 atoms): 63 s on one H200."]}